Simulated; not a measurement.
{"formula": "Ba3Pt2Ga4", "space_group": "C2/m", "property": "relaxed structure and formation energy", "method": {"name": "r²SCAN", "program": "our DFT code", "known_error": "On alloys and other crystals with few anions or none in our tests, it missed measured formation enthalpies by 0.05 eV per atom and volumes by 1.5% on average. Its competing phases and elements may have used any of our builds. Put on one zero, their energies agreed within 0.13 meV per atom in nine of ten, but about one magnetic run in fifty ended in another state."}, "notes": ["A learned potential took the relaxation's first steps, and DFT finished it. No distortion of lower symmetry was looked for, except any that an order of spins or orbitals brings, so the crystal may be unstable against one.", "The values with spin–orbit coupling rest on a further run, with no atom moved. All the others leave it out. In our tests on six compounds, our DFT code and VASP differed by 0.01 eV per atom on average in the coupling's effect on the formation energy.", "The hull is built from a list of measured and predicted phases of these elements, in the same method. Most of those were relaxed by a learned potential and then loosely by DFT, which in a few left the potential's cell as it was.", "In our tests the cohesive energies of 22 transition metals missed by 0.4 eV per atom on average, and a compound carries its elements' errors in proportion.", "The states at the Fermi level are averaged over about 0.1 eV.", "A label such as Ba1 counts that element's sites, in the structure's order.", "The formation energy is relative to bcc Ba, fcc Pt and α-Ga.", "Our list of phases has no other structure of this formula, so none was compared."], "values": {"formation_energy_eV_per_atom": -0.731, "energy_above_hull_meV_per_atom": 75, "cohesive_energy_eV_per_atom": 3.93, "band_gap_eV": 0.0, "states_at_fermi_level_per_eV_per_atom": 0.57, "unenhanced_sommerfeld_coefficient_mJ_per_K2_per_mol_of_atoms": 1.33, "density_g_per_cm3": 7.53, "volume_Å3_per_atom": 26.51, "magnetic_order": "none", "formation_energy_with_spin_orbit_eV_per_atom": -0.718, "band_gap_with_spin_orbit_eV": 0.0, "states_at_fermi_level_with_spin_orbit_per_eV_per_atom": 0.54, "dimensions_of_bonding": 3, "is_polar": false, "nearest_neighbours_Å": {"Pt–Ga": 2.52, "Ba–Ga": 3.41}, "neighbours": {"Ba1": "8 Ga (4 at 3.47, 2 at 3.52 and 2 at 3.87 Å), 4 Pt at 3.72 Å and 6 Ba (4 at 4.19 and 2 at 4.35 Å)", "Ba2": "8 Ga at 3.41 to 3.69 Å, 3 Pt (2 at 3.44 and 1 at 3.46 Å) and 3 Ba (1 at 3.52 and 2 at 4.19 Å) [1 more Pt at 4.03 Å]", "Pt": "4 Ga (2 at 2.52, 1 at 2.55 and 1 at 2.67 Å) and 5 Ba (2 at 3.44, 1 at 3.46 and 2 at 3.72 Å)", "Ga1": "3 Pt (2 at 2.52 and 1 at 2.67 Å), 2 Ga at 3.10 Å and 6 Ba at 3.44 to 3.87 Å", "Ga2": "1 Pt at 2.55 Å, 2 Ga at 2.58 Å and 6 Ba at 3.41 to 3.52 Å"}, "lowest_mixture_of_other_formulas": [{"formula": "BaPtGa", "space_group": "P2_13", "share_of_atoms": 0.667, "formation_energy_eV_per_atom": -0.92, "structure_is_from": "OQMD"}, {"formula": "BaGa2", "space_group": "P6/mmm", "share_of_atoms": 0.333, "formation_energy_eV_per_atom": -0.577, "structure_is_from": "the Materials Project"}], "energy_above_that_mixture_meV_per_atom": 75}, "structure": {"cell": {"a": 12.246, "b": 4.346, "c": 9.471, "beta": 108.84}, "sites": [["Ba", "2a", 0, 0, 0], ["Ba", "4i", 0.402, 0, 0.3174], ["Pt", "4i", 0.3187, 0, 0.696], ["Ga", "4i", 0.1594, 0, 0.4261], ["Ga", "4i", 0.2685, 0, 0.9376]], "relaxed_in": "r²SCAN", "before_relaxation": {"source": "a calculated one from the Alexandria database", "space_group": "C2/m", "cell": {"a": 12.27, "b": 4.418, "c": 9.519, "beta": 108.61}, "sites": [["Ba", "2a", 0, 0, 0], ["Ba", "4i", 0.3995, 0, 0.3158], ["Pt", "4i", 0.3207, 0, 0.6944], ["Ga", "4i", 0.1559, 0, 0.4266], ["Ga", "4i", 0.2695, 0, 0.9363]]}}, "notes_on_the_results": {"notes": ["No moments survive from a start with parallel spins."]}, "run_times": {"relaxation_and_ground_state": ["The learned potential PET-MAD, first guess at the structure, which DFT may not use (9 atoms): 9 s on 4 vCPUs (Intel Xeon).", "Our DFT code, r²SCAN single point, 2 runs (9 atoms): 16 s (36 k-points, spin-polarised) and 16 s (144 k-points, light settings) on 4 vCPUs (AMD EPYC).", "Our DFT code, r²SCAN single point, 2 runs (9 atoms): 8 s (144 k-points, spin-polarised, light settings) and 12 s (400 k-points) on 16 vCPUs (AMD EPYC).", "Our DFT code, r²SCAN relaxation (9 atoms, 180 k-points, 6 steps): 14 s on 16 vCPUs (AMD EPYC).", "Our DFT code, r²SCAN single point with band energies (9 atoms, 225 k-points, bands at 290 k-points): 19 s on 16 vCPUs (AMD EPYC).", "Our DFT code, r²SCAN single point with density of states (9 atoms, 100 k-points, 800-point k-mesh for the density of states): 20 s on 16 vCPUs (AMD EPYC).", "Our DFT code, r²SCAN+SOC single point with density of states (9 atoms, 100 k-points, 800-point k-mesh for the density of states): 48 s on 16 vCPUs (AMD EPYC).", "Together these used 35 vCPU-minutes."]}}